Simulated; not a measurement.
{"series": "Loss of Cl from MCl4 as a radical, in the gas", "what_changes": "the central atom, M", "about": "These values are gathered from the members' own records, and the series may have further members that aren't given here. A pair of members is compared in the methods that have both. The methods disagree on it if two put it in opposite orders, each by more than any stated margin, and it's otherwise too close to tell if one is within that margin. Signs are counted likewise. A percentage is null where the mean size is within the margin. Agreement between methods doesn't show that they're right.", "quantities": [{"quantity": "the reaction's enthalpy at 298 K, in kJ/mol", "methods_and_checks": [{"for": ["TiCl4", "ZrCl4", "HfCl4", "VCl4", "NbCl4", "TaCl4", "CrCl4", "MoCl4", "WCl4", "ReCl4", "RuCl4", "IrCl4", "PtCl4"], "about": "Single points, in Gaussian bases, on PBE0-D3(BJ) structures, with shared vibrational and spin–orbit terms. CCSD(T) is in a triple-zeta basis, with MP2's correction to quadruple zeta. A member may never have been made. The check that follows covers only the members that are marked as within it. On 30 measured transition metals' bond enthalpies (nearly all to F, Cl or methyl, and none of them to Zr or Hf), ωB97M-V is off by a mean of 18 kJ/mol (4.8%), and passes the marks that were set beforehand."}, {"for": ["CCl4", "SiCl4", "GeCl4", "SnCl4", "PbCl4", "PCl4"], "about": "Single points, in Gaussian bases, on PBE0-D3(BJ) structures, with shared vibrational and spin–orbit terms. CCSD(T) is in a triple-zeta basis, with MP2's correction to quadruple zeta. A member may never have been made. The check that follows covers only the members that are marked as within it. On 36 measured main-group bond enthalpies (nearly all to H, halogens or alkyls, and none of them to Ga or In), ωB97M-V is off by a mean of 10 kJ/mol (3.1%), and passes the marks that were set beforehand."}], "members": [{"member": "TiCl4", "note": "It's within the check. ωB97M-V is 6% from this reaction's measured enthalpy, which is 376 kJ/mol by the data of Hildenbrand, J. Phys. Chem. A 113, 1472 (2009), abstract; McBride, Zehe and Gordon, NASA/TP-2002-211556, Table B1. Either may be at fault.", "ωB97M-V": 351.7, "PBE0-D3(BJ)": 369.1, "r²SCAN-D4": 404.5, "ωB97M(2)": 377.9, "CCSD(T)": 374.2}, {"member": "ZrCl4", "ωB97M-V": 473.1, "PBE0-D3(BJ)": 473.3, "r²SCAN-D4": 481.3, "ωB97M(2)": 473.0, "CCSD(T)": 469.7}, {"member": "HfCl4", "ωB97M-V": 503.4, "PBE0-D3(BJ)": 499.5, "r²SCAN-D4": 505.4, "ωB97M(2)": 502.4, "CCSD(T)": 501.2}, {"member": "VCl4", "note": "It's within the check. The DFT code warned of VCl3 in CCSD(T) (reference not lowest), so that method's value is less sure.", "ωB97M-V": 275.8, "PBE0-D3(BJ)": 293.9, "r²SCAN-D4": 336.9, "ωB97M(2)": 316.3, "CCSD(T)": 297.5}, {"member": "NbCl4", "ωB97M-V": 396.1, "PBE0-D3(BJ)": 402.4, "r²SCAN-D4": 414.7, "ωB97M(2)": 399.4, "CCSD(T)": 392.9}, {"member": "TaCl4", "note": "It's within the check. In ωB97M-V, TaCl3 is a mixture of spins (⟨S²⟩ is 0.44, against 0.00 for a pure singlet), and its energy isn't corrected for that. The methods disagree on the spin of TaCl3: the triplet is lower in PBE0-D3(BJ). Every value is for the singlet.", "ωB97M-V": 417.5, "PBE0-D3(BJ)": 430.7, "r²SCAN-D4": 433.8, "ωB97M(2)": 419.8, "CCSD(T)": 409.5}, {"member": "CrCl4", "note": "It's within the check. CCSD(T) is unsure for CrCl3, whose T1 diagnostic is 0.054.", "ωB97M-V": 221.8, "PBE0-D3(BJ)": 234.5, "r²SCAN-D4": 292.1, "ωB97M(2)": 274.9, "CCSD(T)": 238.4}, {"member": "MoCl4", "note": "It's within the check.", "ωB97M-V": 322.0, "PBE0-D3(BJ)": 333.4, "r²SCAN-D4": 355.9, "ωB97M(2)": 331.5, "CCSD(T)": 319.0}, {"member": "WCl4", "note": "It's within the check.", "ωB97M-V": 363.6, "PBE0-D3(BJ)": 368.5, "r²SCAN-D4": 385.8, "ωB97M(2)": 368.0, "CCSD(T)": 357.4}, {"member": "ReCl4", "note": "It's within the check. In ωB97M-V the doublet of ReCl4 is only 18 kJ/mol higher, which is too little to be sure of its spin. In ωB97M-V the triplet of ReCl3 is only 16 kJ/mol higher, which is too little to be sure of its spin.", "ωB97M-V": 306.1, "PBE0-D3(BJ)": 313.9, "r²SCAN-D4": 331.6, "ωB97M(2)": 315.7, "CCSD(T)": 298.6}, {"member": "RuCl4", "note": "The methods disagree on the spin of RuCl4: the quintet is lower in r²SCAN-D4. Every value is for the singlet. The DFT code warned of RuCl3 in CCSD(T) (reference not lowest), so that method's value is less sure.", "ωB97M-V": 232.9, "PBE0-D3(BJ)": 237.4, "r²SCAN-D4": 254.3, "ωB97M(2)": 256.6, "CCSD(T)": 228.6}, {"member": "IrCl4", "note": "In ωB97M-V the doublet of IrCl4 is only 17 kJ/mol higher, which is too little to be sure of its spin. CCSD(T) is unsure for IrCl4, whose T1 diagnostic is 0.040. The DFT code warned of IrCl3 in CCSD(T) (reference not lowest), so that method's value is less sure.", "ωB97M-V": 212.7, "PBE0-D3(BJ)": 237.3, "r²SCAN-D4": 264.2, "ωB97M(2)": 220.3, "CCSD(T)": 212.9}, {"member": "PtCl4", "note": "CCSD(T) is unsure for PtCl4, whose T1 diagnostic is 0.043. The DFT code warned of PtCl4 in CCSD(T) (reference not lowest), so that method's value is less sure.", "ωB97M-V": 165.3, "PBE0-D3(BJ)": 192.0, "r²SCAN-D4": 220.6, "ωB97M(2)": 176.7, "CCSD(T)": 163.6}, {"member": "CCl4", "note": "It's within the check.", "ωB97M-V": 286.8, "PBE0-D3(BJ)": 271.6, "r²SCAN-D4": 264.8, "ωB97M(2)": 286.4, "CCSD(T)": 281.4}, {"member": "SiCl4", "note": "It's within the check.", "ωB97M-V": 462.3, "PBE0-D3(BJ)": 443.7, "r²SCAN-D4": 441.7, "ωB97M(2)": 458.3, "CCSD(T)": 452.2}, {"member": "GeCl4", "note": "It's within the check.", "ωB97M-V": 367.5, "PBE0-D3(BJ)": 362.4, "r²SCAN-D4": 359.3, "ωB97M(2)": 374.8, "CCSD(T)": 371.3}, {"member": "SnCl4", "note": "It's within the check.", "ωB97M-V": 348.8, "PBE0-D3(BJ)": 341.0, "r²SCAN-D4": 339.5, "ωB97M(2)": 352.1, "CCSD(T)": 346.0}, {"member": "PbCl4", "note": "It's within the check.", "ωB97M-V": 253.8, "PBE0-D3(BJ)": 242.8, "r²SCAN-D4": 238.6, "ωB97M(2)": 256.4, "CCSD(T)": 246.9}, {"member": "PCl4", "note": "It's within the check.", "ωB97M-V": 90.0, "PBE0-D3(BJ)": 111.0, "r²SCAN-D4": 120.9, "ωB97M(2)": 83.4, "CCSD(T)": 79.6}], "agreement": {"margin": 4.0, "all methods": {"on_each_member's_sign": {"agree": 19, "disagree": 0}, "on_each_pair's_order": {"agree": 154, "disagree": 12, "too_close_to_tell": 5}}, "PBE0-D3(BJ) against ωB97M-V": {"on_each_member's_sign": {"agree": 19, "disagree": 0}, "on_each_pair's_order": {"agree": 163, "disagree": 2, "too_close_to_tell": 6}, "mean_difference": 5.64, "mean_absolute_difference_as_percent_of_the_mean_size": 3.8, "mean_absolute_difference_in_changes_between_members_as_percent_of_their_mean_size": 12.4}, "r²SCAN-D4 against ωB97M-V": {"on_each_member's_sign": {"agree": 19, "disagree": 0}, "on_each_pair's_order": {"agree": 155, "disagree": 11, "too_close_to_tell": 5}, "mean_difference": 20.8, "mean_absolute_difference_as_percent_of_the_mean_size": 9.0, "mean_absolute_difference_in_changes_between_members_as_percent_of_their_mean_size": 26.5}, "ωB97M(2) against ωB97M-V": {"on_each_member's_sign": {"agree": 19, "disagree": 0}, "on_each_pair's_order": {"agree": 162, "disagree": 4, "too_close_to_tell": 5}, "mean_difference": 10.1, "mean_absolute_difference_as_percent_of_the_mean_size": 3.6, "mean_absolute_difference_in_changes_between_members_as_percent_of_their_mean_size": 12.5}, "CCSD(T) against ωB97M-V": {"on_each_member's_sign": {"agree": 19, "disagree": 0}, "on_each_pair's_order": {"agree": 164, "disagree": 3, "too_close_to_tell": 4}, "mean_difference": -0.542, "mean_absolute_difference_as_percent_of_the_mean_size": 2.3, "mean_absolute_difference_in_changes_between_members_as_percent_of_their_mean_size": 7.9}}}, {"quantity": "the length of the bond that breaks, in Å", "methods_and_checks": ["Relaxed in PBE0-D3(BJ), in the DFT code. On 33 measured gas-phase bond lengths, PBE0-D3(BJ) is off by a mean of 0.009 Å (0.5%), and passes the marks that were set beforehand."], "members": [{"member": "TiCl4", "PBE0-D3(BJ)": 2.163}, {"member": "ZrCl4", "PBE0-D3(BJ)": 2.316}, {"member": "HfCl4", "PBE0-D3(BJ)": 2.302}, {"member": "VCl4", "PBE0-D3(BJ)": 2.125}, {"member": "NbCl4", "PBE0-D3(BJ)": 2.266}, {"member": "TaCl4", "PBE0-D3(BJ)": 2.266}, {"member": "CrCl4", "PBE0-D3(BJ)": 2.097}, {"member": "MoCl4", "PBE0-D3(BJ)": 2.228}, {"member": "WCl4", "PBE0-D3(BJ)": 2.237}, {"member": "ReCl4", "PBE0-D3(BJ)": 2.229}, {"member": "RuCl4", "PBE0-D3(BJ)": 2.17}, {"member": "IrCl4", "PBE0-D3(BJ)": 2.214}, {"member": "PtCl4", "PBE0-D3(BJ)": 2.221}, {"member": "CCl4", "PBE0-D3(BJ)": 1.763}, {"member": "SiCl4", "PBE0-D3(BJ)": 2.022}, {"member": "GeCl4", "PBE0-D3(BJ)": 2.113}, {"member": "SnCl4", "PBE0-D3(BJ)": 2.29}, {"member": "PbCl4", "PBE0-D3(BJ)": 2.374}, {"member": "PCl4", "PBE0-D3(BJ)": 2.145}]}]}